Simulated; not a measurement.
{"formula": "Cs3Bi2Br9", "space_group": "P-3m1", "property": "band gap under pressure", "method": {"name": "r²SCAN+rVV10, from cells of slightly less and more volume with the shape and atoms relaxed, at 0 K", "program": "dft", "known_error": "In our tests of r²SCAN on nine mostly stiff crystals without moments, the gap's dE/d ln V was on average 1.0 eV from the measured one and its dE/dP 7 meV per GPa, though a soft crystal's error per GPa can be many times that."}, "notes": ["The slopes leave out spin–orbit coupling, which can change them.", "The remaining notes are on the crystal's structure and ground state.", "Without spin–orbit coupling, the gap in r²SCAN+rVV10 of a compound of Pb, Bi or Po can be far wider than the real one, as it is in PbTe and Bi₂Te₃.", "With spin–orbit coupling a gap in r²SCAN+rVV10 is usually too narrow, so it needn't be nearer the real one than the gap without."], "structure": {"cell": {"a": 7.896, "c": 9.798}, "sites": [["Cs", "1a", 0, 0, 0], ["Cs", "2d", "1/3", "2/3", 0.336], ["Bi", "2d", "1/3", "2/3", 0.8068], ["Br", "3e", 0.5, 0, 0], ["Br", "6i", 0.1638, 0.8362, 0.6593]], "relaxed_in": "r²SCAN+rVV10", "starting_structure": "a measured one from the Crystallography Open Database"}, "values": {"gap_slope_with_pressure_meV_per_GPa": -129, "gap_slope_with_log_volume_eV": 2.02, "least_direct_gap_slope_with_log_volume_eV": 1.55, "hydrostatic_bulk_modulus_GPa": 15.7}, "measured": ["Measured: bulk modulus 12.3 GPa (powder)."], "ground_state": {"method": "r²SCAN+rVV10", "program": "dft", "energy_above_hull_meV_per_atom": 0, "band_gap_eV": 2.76, "band_gap_with_spin_orbit_eV": 1.91, "magnetic_order": "none"}, "notes_on_the_results": {"notes": ["With 2% less and more volume (steps of 0.02 in ln V), and the shape and atoms relaxed, the pressure changes by +0.34 and −0.29 GPa, which is a bulk modulus of 15.7 GPa. Each 1% of volume changes a by 0.36% and c by 0.28%.", "The r²SCAN+rVV10 gap changes by −40 meV when squeezed and by +41 meV when stretched, so dE/d ln V is 2.02 eV and dE/dP is −128.7 meV per GPa.", "The least direct gap changes by −30 meV when squeezed and by +31 meV when stretched, so its dE/d ln V is 1.55 eV and its dE/dP is −98.5 meV per GPa."]}, "run_times": {"this_property": ["r²SCAN+rVV10 relaxation in a fixed cell, 5 runs (14 atoms, 100 k-points): from 11 s (1 step) to 16 s (4 steps) on 16 vCPUs (AMD EPYC), summing to 67 s.", "r²SCAN+rVV10 single point with band energies, 3 runs (14 atoms, 18 k-points, bands at 16 k-points): 16 to 22 s each on 4 vCPUs (AMD EPYC), summing to 54 s.", "Together these used 21 vCPU-minutes."]}}